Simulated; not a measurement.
{"formula": "Y6GaS5", "space_group": "C2/m", "property": "Bader charges", "method": {"name": "r²SCAN, with Bader's analysis of the density", "program": "our DFT code", "known_error": "In our tests on over 100 crystals, our DFT code's and VASP's mean charges of an element differed by 0.01 e in the median, and by about 0.3 e at most, in perchlorates, where our DFT code's match a calculation with all the electrons."}, "notes": ["A Bader charge is not an oxidation state: in a salt it's usually smaller, and in an alloy it also counts how the atoms share the space.", "Our own script averages the atoms' charges, and gives any maximum of the density on a bond between two like atoms of a non-metal or metalloid to those atoms.", "Electrons between the atoms, as in an electride, count as an atom's unless the density has a maximum there."], "values": {"mean_charges_e": {"Y": 1.74, "Ga": -2.18, "S": -1.65}, "mean_basin_volumes_Å3": {"Y": 15.6, "Ga": 32.1, "S": 27.7}}, "structure": {"cell": {"a": 6.875, "b": 11.872, "c": 6.861, "beta": 109.44}, "sites": [["Y", "4i", 0.2483, 0, 0.7515], ["Y", "8j", 0.2485, 0.1659, 0.2486], ["Ga", "2a", 0, 0, 0], ["S", "2d", 0, 0.5, 0.5], ["S", "4g", 0, 0.3338, 0], ["S", "4h", 0, 0.1678, 0.5]], "relaxed_in": "r²SCAN", "starting_structure": "a calculated one from the Alexandria database"}, "ground_state": {"method": "r²SCAN", "program": "our DFT code", "energy_above_hull_meV_per_atom": 3, "magnetic_order": "none"}, "run_times": {"this_property": ["Our DFT code, r²SCAN single point with Bader charges (12 atoms, 7×7×7 k-mesh): 14 s on 16 vCPUs (AMD EPYC)."]}}